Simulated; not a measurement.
{"formula": "Rb2PbCoO4", "space_group": "I-4", "property": "magnetic ground state among collinear orders", "method": {"name": "r²SCAN+U (U = 2.3 eV on Co)", "program": "dft", "known_error": "On oxides and halides with a U in our tests, it told rightly whether a magnet has a net moment or is an antiferromagnet in 158 of 184, missed measured ordered moments by 0.3 μB on average, and gave an order to 10 of 11 that really have none. Its competing phases and elements may have used any of our builds. Put on one zero, their energies agreed within 0.13 meV per atom in nine of ten, but about one magnetic run in fifty ended in another state."}, "notes": ["The moments are spins alone, and a site's is that within a sphere whose radius is about 0.4 of its atom's shortest bond.", "The values with spin–orbit coupling rest on a further run, with no atom moved and the spins started along c. All the others leave it out.", "In our tests on oxides, the gap in r²SCAN with a U missed measured ones by 0.5 eV on average, and was about as often too wide as too narrow."], "caution": "Some of these results are doubtful; see the notes after them.", "structure": {"cell": {"a": 6.192, "c": 7.636}, "sites": [["Rb", "2a", 0, 0, 0], ["Rb", "2c", 0, 0.5, 0.25], ["Pb", "2b", 0, 0, 0.5], ["Co", "2d", 0, 0.5, 0.75], ["O", "8g", 0.143, 0.2525, 0.6414]], "relaxed_in": "r²SCAN+U (U = 2.3 eV on Co)", "starting_structure": "a calculated one from the Alexandria database"}, "values": {"magnetic_order": "ferromagnetic", "kind_of_order_is_decided_in_this_method": true, "net_moment_μB_per_formula_unit": 3.0, "magnetisation_T": 0.24, "site_moments_μB": {"Co": 2.48, "O": 0.05}, "with_spin_orbit": {"sizes_of_spin_moments_μB": {"Co": 2.48}, "net_spin_moment_μB_per_formula_unit": 3.0}, "without_it_on_the_same_k_points": {"sizes_of_spin_moments_μB": {"Co": 2.48}, "net_spin_moment_μB_per_formula_unit": 3.0}, "list_of_orders": [{"order": "parallel spins", "energy_meV_per_magnetic_atom": 0}, {"order": "spins opposed in half of the Co–Co pairs at 5.81 Å and half at 6.19 Å", "energy_meV_per_magnetic_atom": 1.8}, {"order": "spins opposed in half of the Co–Co pairs at 5.81 Å and all at 6.19 Å", "energy_meV_per_magnetic_atom": 1.8}, {"order": "spins opposed in all of the Co–Co pairs at 5.81 Å and none at 6.19 Å", "energy_meV_per_magnetic_atom": 3.6}]}, "ground_state": {"method": "r²SCAN+U", "program": "dft", "energy_above_hull_meV_per_atom": 47}, "notes_on_the_results": {"notes": ["By their coarse meshes of k-points, the list's energies can be several meV off.", "This is the lowest state found from five collinear starts. The list's distances and energies, per Co, are from rougher runs with fewer k-points, on the structure relaxed from parallel spins. With the full k-points, and relaxed only where that promised a gain, the best other state lies 1.8 meV per Co higher. The list leaves out the state without moments, which lies at +3026.", "The electrons with a U may settle in several states, and this is the lowest that a search found in this cell."]}}